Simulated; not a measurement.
{"formula": "YOS", "space_group": "Cmce", "property": "effective masses", "method": {"name": "r²SCAN without spin–orbit coupling or phonons, as the bare bands' conductivity masses, averaged over each edge's carriers at 300 K", "program": "The DFT code and BoltzTraP2 26.3.1", "known_error": "In our tests against HSE06 with spin–orbit coupling, r²SCAN's mean masses were 8% off for the electrons of 12 semiconductors and 13% off for the holes of nine, which were mostly too light."}, "notes": ["A carrier's mass is the harmonic mean over directions.", "The distance to the next band is the least at one k-point, among the states within 0.1 eV of the edge.", "Coordinates of k are in the reciprocal axes of the conventional cell.", "The remaining notes are on the crystal's structure and ground state.", "The gap in r²SCAN is typically 20 to 30% too narrow, by our tests."], "structure": {"cell": {"a": 12.416, "b": 5.668, "c": 5.659}, "sites": [["Y", "8d", 0.1644, 0, 0], ["O", "8e", 0.25, 0.2421, 0.25], ["S", "8f", 0, 0.1301, 0.6307]], "relaxed_in": "r²SCAN", "starting_structure": "a calculated one from the Alexandria database"}, "values": {"electron_mass_mₑ": 0.57, "electron_masses_by_direction_mₑ": {"along c": 0.38, "along b": 0.38, "along a": 25}, "electron_density_of_states_mass_mₑ": 5.9, "effective_density_of_conduction_states_at_300_K_per_cm3": 3.6e+20, "conduction_bottom_at": "near k = (1, 0.25, 0.27)", "distance_to_the_next_conduction_band_eV": 0.0, "hole_mass_mₑ": 0.61, "hole_masses_by_direction_mₑ": {"along b": 0.42, "along c": 0.42, "along a": 9.4}, "hole_density_of_states_mass_mₑ": 1.1, "effective_density_of_valence_states_at_300_K_per_cm3": 2.8e+19, "valence_top_at": "zone-boundary point k = (1, 0, 0)", "distance_to_the_next_valence_band_eV": 1.68}, "ground_state": {"method": "r²SCAN", "program": "dft", "energy_above_hull_meV_per_atom": 38, "magnetic_order": "none"}, "run_times": {"this_property": ["r²SCAN single point with band energies, 2 runs (12 atoms, 48 k-points): 7 s (bands at 1 k-point) and 15 s (bands at 58 k-points) on 4 vCPUs (AMD EPYC).", "r²SCAN single point with band energies, 5 runs (12 atoms, 48 k-points): from 12 s (bands at 320 k-points) to 16 s (bands at 259 k-points) on 16 vCPUs (AMD EPYC), summing to 68 s.", "BoltzTraP2, band interpolation and Boltzmann transport (12 atoms, 3 bands, 824 irreducible k-points): 27 s on 4 vCPUs (AMD EPYC).", "Together these used 21 vCPU-minutes."]}}